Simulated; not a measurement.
{"formula": "Fr4CdBi2", "space_group": "R-3m", "property": "refractive index and optical absorption", "method": {"name": "r²SCAN+rVV10 by independent particles, moved to HSE06's gap, without excitons, local fields, phonons or spin–orbit coupling", "program": "dft", "known_error": "In our test on PbTe, whose gap spin–orbit coupling nearly closes, this method falsely made it a solar cell of 28% efficiency."}, "notes": ["If p, d or f levels of Bi form a band edge, spin–orbit coupling mixes them, which can brighten a weak or forbidden transition, though not one that parity forbids, and can shrink the spread between polarisations.", "The onsets share the error of HSE06's gap. In our tests on 56 compounds of Tl, Pb or Bi, HSE06 without spin–orbit coupling missed the measured gap by 0.5 eV on average, and was usually too wide.", "The remaining notes are on the crystal's structure and ground state.", "Nearly all the compounds of Fr from which the hull is built are copies of like elements' compounds, so a missing competing phase is likelier than usual.", "The ground state's two gaps alone don't show whether spin–orbit coupling has inverted the bands.", "Without spin–orbit coupling, the gap in r²SCAN+rVV10 of a compound of Pb, Bi or Po can be far wider than the real one, as it is in PbTe and Bi₂Te₃.", "With spin–orbit coupling a gap in r²SCAN+rVV10 is usually too narrow, unless the bands are inverted, so it needn't be nearer the real one than the gap without."], "caution": "Some of these results are doubtful; see the notes after them.", "structure": {"cell": {"a": 6.665, "c": 31.821}, "sites": [["Fr", "6c", 0, 0, 0.2082], ["Fr", "6c", 0, 0, 0.3747], ["Cd", "3a", 0, 0, 0], ["Bi", "6c", 0, 0, 0.0858]], "relaxed_in": "r²SCAN+rVV10", "starting_structure": "a guess, made by putting other elements into another crystal's structure, with its cell estimated from like compounds, by learned potentials and a fit to DFT's volumes"}, "values": {"refractive_index_at_long_wavelengths": 2.61, "electronic_permittivity": 6.79, "refractive_index_at_589_nm": 3.59, "refractive_index_at_589_nm_by_polarisation": {"across c": 2.94, "along c": 4.64}, "birefringence_at_long_wavelengths": 0.442, "birefringence_at_589_nm": 1.706, "abbe_number": null, "onset_of_direct_absorption_at_1_per_μm_eV": 1.37, "onset_above_band_gap_eV": 0.8, "onset_of_direct_absorption_at_10_per_μm_eV": 2.01, "direct_absorption_at_589_nm_per_μm": 13, "efficiency_of_an_ideal_solar_cell_0.5_μm_thick_by_direct_absorption_percent": 9.2}, "ground_state": {"method": "r²SCAN+rVV10", "program": "dft", "energy_above_hull_meV_per_atom": 0, "magnetic_order": "none"}, "notes_on_the_results": {"notes": ["Spin–orbit coupling takes much of HSE06's least direct gap, so this spectrum, which lacks it, may be far from the real one.", "Every transition is moved up by 0.23 eV, which makes the least direct gap 0.85 eV, as in HSE06. The band gap in HSE06 is 0.57 eV, and without phonons nothing is absorbed between the two.", "The transition across r²SCAN+rVV10's least direct gap, at Γ, is forbidden or nearly so: its Kane energy 2|p|²/m is under 0.01 eV. The first transition at that point whose mean Kane energy is 1 eV or more lies 0.50 eV higher.", "Direct absorption that is under 1 per μm, but can still matter in a thick piece, begins at the least direct gap of 0.85 eV.", "Some polarisation reaches 1 per μm at 1.35 eV, and at 1.70 eV all of them do, a spread of 0.35 eV. By axis, it is first reached at 1.35 eV across c and 1.70 eV along c.", "Up to 8 eV, the mean ε₂, smoothed by 0.1 eV, has peaks of 13 at 2.5 eV and 4.3 at 5.3 eV.", "Light of 589 nm lies above the direct gap, so the index there is the real part of a complex one, which we haven't tested and which can change fast with the wavelength. The mean index doesn't rise from 656 nm to 486, where it is 3.26 and 2.66, so it has no Abbe number.", "Sunlight (AM1.5G) offers 63.8 mA/cm² above the band gap of 0.57 eV, of which a film 500 nm thick on a mirror, with no reflection at its front, absorbs 34.6 by direct transitions. With only the radiative loss of a perfect absorber with that gap, a film's efficiency would be 9.2%.", "Spin–orbit coupling, which is left out, narrows the least direct gap by 0.51 eV, and may move the onsets by as much. A solar cell's efficiency could be far from this one.", "Spin–orbit coupling may invert these bands, which would make this spectrum's edge false."]}, "run_times": {"this_property": ["HSE06 single point (7 atoms, 32 k-points): 22 s on 16 vCPUs (Intel Xeon).", "r²SCAN+rVV10 single point with independent-particle optics, 2 runs (7 atoms, 108 k-points): 27 s (1 k-point for the optics, 16 empty bands) and 5.9 min (65 empty bands, k·p interpolation between the k-points) on 4 vCPUs (AMD EPYC).", "Together these used 31 vCPU-minutes."]}}